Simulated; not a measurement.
{"material": "MgS₀.₁₂₅Se₀.₈₇₅/InAs₀.₅₆₂₅P₀.₄₃₇₅ on CdS₀.₄₃₇₅Se₀.₅₆₂₅(110)", "family": "junctions between semiconductors of different families", "design": {"substrate": "CdS0.4375Se0.5625", "face": "110", "first": "MgS0.125Se0.875", "second": "InAs0.5625P0.4375"}, "junction": "MgS₀.₁₂₅Se₀.₈₇₅/InAs₀.₅₆₂₅P₀.₄₃₇₅ on CdS₀.₄₃₇₅Se₀.₅₆₂₅(110)", "substrate": "CdS0.4375Se0.5625", "face": "110", "method": "VASP. Each layer is strained to the substrate's lattice and relaxed in r²SCAN+rVV10. Its band edges are HSE06's, plus the shift that spin–orbit coupling gives the valence edge in r²SCAN. A superlattice of the two, relaxed in r²SCAN, lines them up. An alloy's conduction edge is the centre of its lowest unfolded valley. Its valence edge comes from the centre of its cell's three top levels, split again by the standard three-band formula, with its parents' calculated splitting under this strain and the cell's own strength of spin–orbit coupling.", "check_against_measurements": {"summary": "Against 14 measured junctions between families, the barrier for holes missed by 0.38 eV on average and by up to 0.75. Ten have germanium or its tin alloy as one side, six of them from one laboratory, and all ten steps came out too large in size. Only two join a III–V to a II–VI, and both came out about 0.2 eV too small. The other two, with silicon and copper chloride, came out 0.6 eV too small, and silicon-rich layers were left out of these rules after that was seen. Ten were measured on (001), where the offset depends on the interface's make-up, and all were calculated on (110). Barriers for electrons missed by 0.34 on average, their changes were no better than predicting none, and the gaps weren't scored.", "properties": {"barrier for holes": {"bar": "missed, with values 0.38 eV off on average against a bar of 0.34, though its error in a change is 0.17 where predicting no change has 0.49", "least_change_taken_as_resolved": "0.65 eV"}}, "failed": {"barrier for electrons": "an error in a change of 0.34 eV, against a bar of 0.17 and 0.33 for predicting no change"}}, "limits": "The atoms are at rest and the interfaces abrupt. Each layer is taken as coherent and uniform, whether or not it could be grown so. This method's gaps are mostly too small, by up to about 0.3 eV in cubic III–V compounds, 0.5 in cubic II–VI ones and 0.9 in ZnO, so it can close a narrow gap that is really open. Real interfaces between families mix and dope each other, which is left out. Against the centre of the top levels in cells of 256 atoms, in r²SCAN without spin–orbit coupling, an alloy's valence edge was mostly within 0.04 eV, but up to 0.12 too low in alloys of very unlike anions, whose highest, partly localised level lay up to 0.18 above it. The small cell also mixes the valleys, so the conduction edge can lie 0.3 eV above the cell's lowest level, and is then uncertain by about 0.1.", "definition": "A barrier is the step in energy that a carrier meets in passing from the first layer into the second, as the mean of the superlattice's two interfaces. For electrons it is the second layer's conduction edge less the first's, and for holes the first layer's valence edge less the second's.", "barriers_eV": {"HSE06": {"electrons": -1.02, "holes": -1.629}, "HSE06 with spin–orbit coupling": {"electrons": -1.02, "holes": -1.631}}, "alignment_as_calculated": "of type I, with both carriers in the second layer", "first_layer": {"material": "MgS0.125Se0.875", "cell": "one special quasirandom structure of 32 atoms", "unstrained_a_by_Vegards_law_A": 5.898, "mean_strain_in_plane_percent": 1.81, "strain_along_growth_axis_percent": -1.49, "mean_tensile_stress_in_plane_GPa": 1.6, "mean_bond_lengths_A": {"Mg–S": 2.493, "Mg–Se": 2.585}, "band_gap_eV": {"HSE06": 3.451, "HSE06 with spin–orbit coupling": 3.378}, "HSE06_valleys_above_conduction_edge_eV": {"Γ": [0.0], "X": [0.75, 0.74, 0.76], "Δ": [0.94, 0.92, 0.92], "L": [1.6, 1.6, 1.74, 1.74]}, "splitting_of_top_two_valence_bands_from_its_parents_under_this_strain_eV": 0.141, "small_cells_own_highest_level_above_the_valence_edge_eV": 0.002, "structure_before_relaxing": {"cell_A": [[8.492, 0.0, 0.0], [0.0, 12.01, 0.0], [0.0, 0.0, 8.252]], "symbols": ["Mg", "S", "Mg", "Se", "Mg", "Se", "Mg", "S", "Mg", "Se", "Mg", "Se", "Mg", "Se", "Mg", "Se", "Mg", "Se", "Mg", "Se", "Mg", "Se", "Mg", "Se", "Mg", "Se", "Mg", "Se", "Mg", "Se", "Mg", "Se"], "positions_A": [[0.0, 0.0, 1.031], [0.0, 1.501, 3.094], [2.123, 3.002, 3.094], [2.123, 4.504, 1.031], [0.0, 0.0, 5.157], [0.0, 1.501, 7.22], [2.123, 3.002, 7.22], [2.123, 4.504, 5.157], [0.0, 6.005, 1.031], [0.0, 7.506, 3.094], [2.123, 9.008, 3.094], [2.123, 10.509, 1.031], [0.0, 6.005, 5.157], [0.0, 7.506, 7.22], [2.123, 9.008, 7.22], [2.123, 10.509, 5.157], [4.246, 0.0, 1.031], [4.246, 1.501, 3.094], [6.369, 3.002, 3.094], [6.369, 4.504, 1.031], [4.246, 0.0, 5.157], [4.246, 1.501, 7.22], [6.369, 3.002, 7.22], [6.369, 4.504, 5.157], [4.246, 6.005, 1.031], [4.246, 7.506, 3.094], [6.369, 9.008, 3.094], [6.369, 10.509, 1.031], [4.246, 6.005, 5.157], [4.246, 7.506, 7.22], [6.369, 9.008, 7.22], [6.369, 10.509, 5.157]]}, "structure_after_relaxing": {"cell_A": [[8.492, 0.0, 0.0], [0.0, 12.01, 0.0], [0.0, 0.0, 8.217]], "symbols": ["Mg", "S", "Mg", "Se", "Mg", "Se", "Mg", "S", "Mg", "Se", "Mg", "Se", "Mg", "Se", "Mg", "Se", "Mg", "Se", "Mg", "Se", "Mg", "Se", "Mg", "Se", "Mg", "Se", "Mg", "Se", "Mg", "Se", "Mg", "Se"], "positions_A": [[0.007, 0.056, 1.087], [0.016, 1.532, 3.09], [2.061, 2.983, 3.141], [2.116, 4.5, 1.042], [0.002, 0.041, 5.074], [0.017, 1.533, 7.18], [2.12, 3.041, 7.131], [2.109, 4.492, 5.121], [0.001, 5.982, 1.027], [0.012, 7.504, 3.098], [2.131, 8.989, 3.083], [2.111, 10.549, 1.038], [0.06, 5.923, 5.135], [0.001, 7.503, 7.174], [2.1, 9.009, 7.19], [2.112, 10.55, 5.126], [4.245, -0.0, 1.029], [4.238, 1.547, 3.087], [6.441, 2.927, 3.081], [6.378, 4.5, 1.037], [4.247, -0.004, 5.133], [4.234, 1.542, 7.183], [6.376, 2.983, 7.18], [6.377, 4.506, 5.116], [4.245, 5.977, 1.028], [4.243, 7.5, 3.099], [6.372, 8.981, 3.098], [6.385, 10.543, 1.039], [4.176, 5.907, 5.131], [4.226, 7.506, 7.17], [6.367, 8.988, 7.184], [6.382, 10.55, 5.133]]}}, "second_layer": {"material": "InAs0.5625P0.4375", "cell": "one special quasirandom structure of 32 atoms", "unstrained_a_by_Vegards_law_A": 5.998, "mean_strain_in_plane_percent": 0.12, "strain_along_growth_axis_percent": -0.09, "mean_tensile_stress_in_plane_GPa": 0.2, "mean_bond_lengths_A": {"In–As": 2.628, "In–P": 2.562}, "band_gap_eV": {"HSE06": 0.802, "HSE06 with spin–orbit coupling": 0.727}, "HSE06_valleys_above_conduction_edge_eV": {"Γ": [0.0], "L": [1.01, 1.01, 1.03, 1.03], "X": [1.4, 1.4, 1.41], "Δ": [1.47, 1.47, 1.47]}, "splitting_of_top_two_valence_bands_from_its_parents_under_this_strain_eV": 0.008, "small_cells_own_highest_level_above_the_valence_edge_eV": 0.007, "structure_before_relaxing": {"cell_A": [[8.492, 0.0, 0.0], [0.0, 12.01, 0.0], [0.0, 0.0, 8.477]], "symbols": ["In", "As", "In", "As", "In", "P", "In", "As", "In", "As", "In", "As", "In", "P", "In", "P", "In", "As", "In", "As", "In", "As", "In", "P", "In", "As", "In", "P", "In", "P", "In", "P"], "positions_A": [[0.0, 0.0, 1.06], [0.0, 1.501, 3.179], [2.123, 3.002, 3.179], [2.123, 4.504, 1.06], [0.0, 0.0, 5.298], [0.0, 1.501, 7.417], [2.123, 3.002, 7.417], [2.123, 4.504, 5.298], [0.0, 6.005, 1.06], [0.0, 7.506, 3.179], [2.123, 9.008, 3.179], [2.123, 10.509, 1.06], [0.0, 6.005, 5.298], [0.0, 7.506, 7.417], [2.123, 9.008, 7.417], [2.123, 10.509, 5.298], [4.246, 0.0, 1.06], [4.246, 1.501, 3.179], [6.369, 3.002, 3.179], [6.369, 4.504, 1.06], [4.246, 0.0, 5.298], [4.246, 1.501, 7.417], [6.369, 3.002, 7.417], [6.369, 4.504, 5.298], [4.246, 6.005, 1.06], [4.246, 7.506, 3.179], [6.369, 9.008, 3.179], [6.369, 10.509, 1.06], [4.246, 6.005, 5.298], [4.246, 7.506, 7.417], [6.369, 9.008, 7.417], [6.369, 10.509, 5.298]]}, "structure_after_relaxing": {"cell_A": [[8.492, 0.0, 0.0], [0.0, 12.01, 0.0], [0.0, 0.0, 8.475]], "symbols": ["In", "As", "In", "As", "In", "P", "In", "As", "In", "As", "In", "As", "In", "P", "In", "P", "In", "As", "In", "As", "In", "As", "In", "P", "In", "As", "In", "P", "In", "P", "In", "P"], "positions_A": [[-0.049, -0.003, 1.011], [-0.016, 1.474, 3.193], [2.121, 3.0, 3.18], [2.117, 4.517, 1.037], [-0.003, -0.05, 5.344], [-0.017, 1.475, 7.4], [2.079, 2.942, 7.413], [2.117, 4.521, 5.319], [-0.002, 6.065, 1.013], [-0.015, 7.528, 3.193], [2.118, 9.043, 3.227], [2.114, 10.497, 1.036], [-0.048, 6.017, 5.342], [-0.015, 7.537, 7.399], [2.123, 8.961, 7.368], [2.114, 10.5, 5.322], [4.295, -0.04, 1.052], [4.262, 1.477, 3.195], [6.372, 3.047, 3.228], [6.376, 4.514, 1.039], [4.248, -0.087, 5.307], [4.261, 1.482, 7.401], [6.412, 2.99, 7.368], [6.376, 4.518, 5.321], [4.249, 6.055, 1.007], [4.262, 7.528, 3.193], [6.376, 9.09, 3.18], [6.379, 10.493, 1.035], [4.295, 6.008, 5.348], [4.261, 7.536, 7.399], [6.369, 9.007, 7.413], [6.378, 10.497, 5.32]]}}, "superlattice_before_relaxing": {"cell_A": [[8.492, 0.0, 0.0], [0.0, 12.01, 0.0], [0.0, 0.0, 33.383]], "symbols": ["Mg", "S", "Mg", "Se", "Mg", "Se", "Mg", "S", "Mg", "Se", "Mg", "Se", "Mg", "Se", "Mg", "Se", "Mg", "Se", "Mg", "Se", "Mg", "Se", "Mg", "Se", "Mg", "Se", "Mg", "Se", "Mg", "Se", "Mg", "Se", "Mg", "S", "Mg", "Se", "Mg", "Se", "Mg", "S", "Mg", "Se", "Mg", "Se", "Mg", "Se", "Mg", "Se", "Mg", "Se", "Mg", "Se", "Mg", "Se", "Mg", "Se", "Mg", "Se", "Mg", "Se", "Mg", "Se", "Mg", "Se", "In", "As", "In", "As", "In", "P", "In", "As", "In", "As", "In", "As", "In", "P", "In", "P", "In", "As", "In", "As", "In", "As", "In", "P", "In", "As", "In", "P", "In", "P", "In", "P", "In", "As", "In", "As", "In", "P", "In", "As", "In", "As", "In", "As", "In", "P", "In", "P", "In", "As", "In", "As", "In", "As", "In", "P", "In", "As", "In", "P", "In", "P", "In", "P"], "positions_A": [[0.007, 0.056, 1.087], [0.016, 1.532, 3.09], [2.061, 2.983, 3.141], [2.116, 4.5, 1.042], [0.002, 0.041, 5.074], [0.017, 1.533, 7.18], [2.12, 3.041, 7.131], [2.109, 4.492, 5.121], [0.001, 5.982, 1.027], [0.012, 7.504, 3.098], [2.131, 8.989, 3.083], [2.111, 10.549, 1.038], [0.06, 5.923, 5.135], [0.001, 7.503, 7.174], [2.1, 9.009, 7.19], [2.112, 10.55, 5.126], [4.245, 12.01, 1.029], [4.238, 1.547, 3.087], [6.441, 2.927, 3.081], [6.378, 4.5, 1.037], [4.247, 12.006, 5.133], [4.234, 1.542, 7.183], [6.376, 2.983, 7.18], [6.377, 4.506, 5.116], [4.245, 5.977, 1.028], [4.243, 7.5, 3.099], [6.372, 8.981, 3.098], [6.385, 10.543, 1.039], [4.176, 5.907, 5.131], [4.226, 7.506, 7.17], [6.367, 8.988, 7.184], [6.382, 10.55, 5.133], [0.007, 0.056, 9.303], [0.016, 1.532, 11.306], [2.061, 2.983, 11.358], [2.116, 4.5, 9.258], [0.002, 0.041, 13.29], [0.017, 1.533, 15.396], [2.12, 3.041, 15.347], [2.109, 4.492, 13.338], [0.001, 5.982, 9.244], [0.012, 7.504, 11.314], [2.131, 8.989, 11.3], [2.111, 10.549, 9.254], [0.06, 5.923, 13.352], [0.001, 7.503, 15.39], [2.1, 9.009, 15.406], [2.112, 10.55, 13.343], [4.245, 12.01, 9.246], [4.238, 1.547, 11.303], [6.441, 2.927, 11.298], [6.378, 4.5, 9.254], [4.247, 12.006, 13.35], [4.234, 1.542, 15.4], [6.376, 2.983, 15.397], [6.377, 4.506, 13.333], [4.245, 5.977, 9.245], [4.243, 7.5, 11.315], [6.372, 8.981, 11.315], [6.385, 10.543, 9.255], [4.176, 5.907, 13.348], [4.226, 7.506, 15.387], [6.367, 8.988, 15.4], [6.382, 10.55, 13.35], [8.444, 12.007, 17.444], [8.476, 1.474, 19.626], [2.121, 3.0, 19.613], [2.117, 4.517, 17.47], [8.49, 11.96, 21.777], [8.475, 1.475, 23.833], [2.079, 2.942, 23.846], [2.117, 4.521, 21.752], [8.49, 6.065, 17.446], [8.477, 7.528, 19.626], [2.118, 9.043, 19.66], [2.114, 10.497, 17.469], [8.445, 6.017, 21.775], [8.478, 7.537, 23.832], [2.123, 8.961, 23.801], [2.114, 10.5, 21.755], [4.295, 11.97, 17.485], [4.262, 1.477, 19.628], [6.372, 3.047, 19.662], [6.376, 4.514, 17.472], [4.248, 11.923, 21.74], [4.261, 1.482, 23.834], [6.412, 2.99, 23.801], [6.376, 4.518, 21.754], [4.249, 6.055, 17.441], [4.262, 7.528, 19.626], [6.376, 9.09, 19.613], [6.379, 10.493, 17.468], [4.295, 6.008, 21.781], [4.261, 7.536, 23.833], [6.369, 9.007, 23.846], [6.378, 10.497, 21.753], [8.444, 12.007, 25.92], [8.476, 1.474, 28.101], [2.121, 3.0, 28.088], [2.117, 4.517, 25.945], [8.49, 11.96, 30.253], [8.475, 1.475, 32.308], [2.079, 2.942, 32.321], [2.117, 4.521, 30.227], [8.49, 6.065, 25.921], [8.477, 7.528, 28.101], [2.118, 9.043, 28.135], [2.114, 10.497, 25.944], [8.445, 6.017, 30.25], [8.478, 7.537, 32.308], [2.123, 8.961, 32.276], [2.114, 10.5, 30.231], [4.295, 11.97, 25.96], [4.262, 1.477, 28.103], [6.372, 3.047, 28.137], [6.376, 4.514, 25.947], [4.248, 11.923, 30.215], [4.261, 1.482, 32.309], [6.412, 2.99, 32.277], [6.376, 4.518, 30.229], [4.249, 6.055, 25.916], [4.262, 7.528, 28.101], [6.376, 9.09, 28.088], [6.379, 10.493, 25.944], [4.295, 6.008, 30.256], [4.261, 7.536, 32.308], [6.369, 9.007, 32.321], [6.378, 10.497, 30.228]]}, "superlattice_after_relaxing": {"cell_A": [[8.492, 0.0, 0.0], [0.0, 12.01, 0.0], [0.0, 0.0, 33.383]], "symbols": ["Mg", "S", "Mg", "Se", "Mg", "Se", "Mg", "S", "Mg", "Se", "Mg", "Se", "Mg", "Se", "Mg", "Se", "Mg", "Se", "Mg", "Se", "Mg", "Se", "Mg", "Se", "Mg", "Se", "Mg", "Se", "Mg", "Se", "Mg", "Se", "Mg", "S", "Mg", "Se", "Mg", "Se", "Mg", "S", "Mg", "Se", "Mg", "Se", "Mg", "Se", "Mg", "Se", "Mg", "Se", "Mg", "Se", "Mg", "Se", "Mg", "Se", "Mg", "Se", "Mg", "Se", "Mg", "Se", "Mg", "Se", "In", "As", "In", "As", "In", "P", "In", "As", "In", "As", "In", "As", "In", "P", "In", "P", "In", "As", "In", "As", "In", "As", "In", "P", "In", "As", "In", "P", "In", "P", "In", "P", "In", "As", "In", "As", "In", "P", "In", "As", "In", "As", "In", "As", "In", "P", "In", "P", "In", "As", "In", "As", "In", "As", "In", "P", "In", "As", "In", "P", "In", "P", "In", "P"], "positions_A": [[0.002, 0.044, 1.085], [0.013, 1.49, 3.108], [2.056, 2.929, 3.162], [2.105, 4.482, 1.087], [-0.0, -0.012, 5.072], [0.013, 1.486, 7.168], [2.12, 2.986, 7.121], [2.113, 4.445, 5.127], [0.002, 6.0, 0.986], [0.013, 7.443, 3.111], [2.121, 8.919, 3.08], [2.096, 10.494, 1.044], [0.066, 5.867, 5.137], [0.008, 7.456, 7.164], [2.116, 8.949, 7.166], [2.11, 10.496, 5.109], [4.245, 11.938, 1.09], [4.233, 1.502, 3.123], [6.436, 2.874, 3.073], [6.387, 4.485, 1.041], [4.246, 11.945, 5.145], [4.234, 1.491, 7.182], [6.372, 2.936, 7.163], [6.378, 4.458, 5.101], [4.244, 5.972, 0.989], [4.235, 7.442, 3.101], [6.373, 8.895, 3.1], [6.397, 10.49, 1.069], [4.178, 5.855, 5.124], [4.236, 7.452, 7.161], [6.374, 8.936, 7.169], [6.382, 10.493, 5.116], [0.007, -0.001, 9.277], [0.012, 1.481, 11.268], [2.057, 2.925, 11.31], [2.114, 4.454, 9.232], [-0.002, -0.028, 13.23], [0.006, 1.488, 15.318], [2.122, 2.999, 15.284], [2.111, 4.438, 13.272], [0.001, 5.934, 9.226], [0.01, 7.45, 11.295], [2.124, 8.929, 11.255], [2.111, 10.496, 9.221], [0.063, 5.856, 13.32], [-0.004, 7.481, 15.334], [2.119, 8.961, 15.356], [2.108, 10.492, 13.286], [4.242, 11.954, 9.234], [4.234, 1.495, 11.283], [6.436, 2.872, 11.263], [6.379, 4.453, 9.231], [4.248, 11.924, 13.304], [4.239, 1.491, 15.336], [6.37, 2.954, 15.371], [6.381, 4.449, 13.289], [4.246, 5.92, 9.229], [4.238, 7.447, 11.292], [6.37, 8.917, 11.281], [6.383, 10.49, 9.234], [4.182, 5.836, 13.306], [4.249, 7.477, 15.319], [6.371, 8.993, 15.413], [6.385, 10.489, 13.309], [8.457, 11.967, 17.556], [8.475, 1.553, 19.641], [2.121, 3.08, 19.58], [2.126, 4.503, 17.379], [8.49, 12.031, 21.792], [8.476, 1.542, 23.853], [2.077, 3.012, 23.851], [2.116, 4.582, 21.744], [8.494, 5.998, 17.583], [8.476, 7.613, 19.64], [2.119, 9.135, 19.659], [2.126, 10.503, 17.423], [8.447, 6.09, 21.787], [8.479, 7.602, 23.85], [2.123, 9.028, 23.823], [2.113, 10.565, 21.774], [4.284, 11.972, 17.56], [4.263, 1.557, 19.634], [6.371, 3.133, 19.668], [6.366, 4.501, 17.436], [4.246, 11.992, 21.746], [4.259, 1.548, 23.844], [6.411, 3.056, 23.822], [6.378, 4.586, 21.775], [4.244, 6.009, 17.585], [4.262, 7.614, 19.655], [6.373, 9.183, 19.605], [6.368, 10.521, 17.428], [4.293, 6.074, 21.8], [4.26, 7.6, 23.854], [6.37, 9.073, 23.858], [6.378, 10.564, 21.765], [8.445, 12.075, 25.945], [8.476, 1.532, 28.138], [2.121, 3.061, 28.114], [2.116, 4.576, 25.963], [8.491, 12.041, 30.315], [8.478, 1.497, 32.408], [2.085, 2.919, 32.264], [2.12, 4.592, 30.254], [8.491, 6.127, 25.939], [8.477, 7.59, 28.12], [2.118, 9.112, 28.16], [2.115, 10.564, 25.968], [8.448, 6.094, 30.283], [8.484, 7.539, 32.379], [2.121, 8.936, 32.207], [2.117, 10.575, 30.258], [4.295, 12.039, 25.977], [4.263, 1.537, 28.129], [6.372, 3.112, 28.162], [6.375, 4.577, 25.971], [4.247, 12.017, 30.273], [4.26, 1.483, 32.428], [6.406, 2.958, 32.205], [6.374, 4.591, 30.253], [4.247, 6.117, 25.938], [4.262, 7.592, 28.123], [6.376, 9.158, 28.1], [6.379, 10.562, 25.956], [4.293, 6.091, 30.295], [4.255, 7.538, 32.394], [6.372, 8.959, 32.215], [6.375, 10.574, 30.239]]}, "run_times": ["r²SCAN+rVV10 relaxation of a strained layer in VASP, 2 runs (32 atoms): 1,420 to 2,835 s each on 16 vCPUs (AMD EPYC).", "r²SCAN and HSE06 levels of a strained layer in VASP, 2 runs (32 atoms): 922 to 2,343 s each on 16 vCPUs (AMD EPYC).", "r²SCAN levels of a strained layer, without and with spin–orbit coupling, in VASP, 2 runs (32 atoms): 591 to 942 s each on 16 vCPUs (AMD EPYC).", "r²SCAN relaxation of the superlattice in VASP (128 atoms): 3,561 s on 60 vCPUs (AMD EPYC)."]}